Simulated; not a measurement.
{"formula": "SrGaPaO5", "space_group": "C2/c", "property": "band gap", "method": {"name": "HSE06, without phonons or spin–orbit coupling, but for the values that name the coupling", "program": "dft", "known_error": "In our three tests on gaps that end in an empty f level, HSE06 without spin–orbit coupling lay 0 to 1.1 eV above the measured optical gap."}, "notes": ["The change that spin–orbit coupling makes to the gap is from HSE06 made self-consistent with it.", "Coordinates of k are in the reciprocal axes of the conventional cell.", "The remaining notes are on the crystal's structure and ground state.", "Few compounds of Pa have been made, so a missing competing phase is likelier than usual."], "values": {"band_gap_eV": 5.38, "gap_type": "indirect, but nearly direct", "valence_top_at": "zone-boundary point k = (0, 1, 0)", "conduction_bottom_at": "zone-boundary point k = (0.5, 0.5, 0)", "least_direct_gap_eV": 5.4, "least_direct_gap_at": "zone-boundary point k = (0, 1, 0)", "band_gap_with_spin_orbit_eV": 5.1, "gap_type_with_spin_orbit": "direct, or nearly so", "least_direct_gap_with_spin_orbit_eV": 5.1}, "structure": {"cell": {"a": 7.122, "b": 9.669, "c": 7.896, "beta": 112.83}, "sites": [["Sr", "4e", 0, 0.3381, 0.25], ["Ga", "4e", 0, 0.6826, 0.25], ["Pa", "4a", 0, 0, 0], ["O", "4e", 0, 0.0855, 0.25], ["O", "8f", 0.1086, 0.2056, 0.6203], ["O", "8f", 0.1828, 0.4401, 0.9115]], "relaxed_in": "r²SCAN", "starting_structure": "a calculated one from the Alexandria database"}, "ground_state": {"method": "r²SCAN", "program": "dft", "energy_above_hull_meV_per_atom": 70, "band_gap_eV": 3.77, "band_gap_with_spin_orbit_eV": 3.5, "magnetic_order": "none"}, "run_times": {"this_property": ["HSE06 single point with band energies, 2 runs (16 atoms): 39 s (18 k-points, bands at 2 k-points) and 98 s (3×3×3 k-mesh, bands at 5 k-points) on 16 vCPUs (Intel Xeon).", "HSE06+SOC single point with band energies (16 atoms, 18 k-points, bands at 2 k-points): 4.5 min on 16 vCPUs (Intel Xeon).", "Together these used 1.8 vCPU-hours."]}}